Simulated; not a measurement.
{"formula": "C3H5ClN4O4", "space_group": "P2_1/c", "property": "refractive index and optical absorption", "method": {"name": "r²SCAN+rVV10 by independent particles, moved to HSE06's gap, without excitons, local fields, phonons or spin–orbit coupling", "program": "dft", "known_error": "In our tests on three crystals of molecules or rare-gas atoms the refractive index was 6 to 9% too high, partly because their relaxed cells are denser than the measured ones."}, "notes": ["The onsets rest on HSE06's gap, which is too narrow in such crystals, and leave out excitons, which lower a real edge and so take back much of that error, or reverse it. In our two tests, that gap lay 0.3 and 0.4 eV above the measured edge of absorption.", "Coordinates of k are in the reciprocal axes of the conventional cell.", "The remaining notes are on the crystal's structure and ground state.", "In a crystal of molecules, the gap in r²SCAN+rVV10 was typically 35 to 45% narrower than by G₀W₀ in our tests."], "values": {"refractive_index_at_long_wavelengths": 1.72, "electronic_permittivity": 2.95, "refractive_index_at_589_nm": 1.75, "refractive_index_at_589_nm_by_polarisation": {"at 14° from a": 1.72, "along b": 1.74, "at 10° from c": 1.8}, "birefringence_at_long_wavelengths": 0.071, "birefringence_at_589_nm": 0.08, "abbe_number": 27, "onset_of_direct_absorption_at_1_per_μm_eV": 3.32, "onset_above_band_gap_eV": 0.06, "onset_of_direct_absorption_at_10_per_μm_eV": 5.44, "direct_absorption_at_589_nm_per_μm": 0, "efficiency_of_an_ideal_solar_cell_0.5_μm_thick_by_direct_absorption_percent": 1.9}, "structure": {"cell": {"a": 7.94, "b": 9.543, "c": 10.228, "beta": 114.62}, "sites": [["C", "4e", 0.0876, 0.2458, 0.4859], ["C", "4e", 0.1518, 0.6281, 0.4755], ["C", "4e", 0.2677, 0.1637, 0.555], ["H", "4e", 0.0694, 0.2366, 0.1818], ["H", "4e", 0.0965, 0.684, 0.6915], ["H", "4e", 0.1566, 0.5461, 0.5514], ["H", "4e", 0.1653, 0.5794, 0.3843], ["H", "4e", 0.2688, 0.6992, 0.5292], ["O", "4e", 0.1924, 0.5292, 0.8976], ["O", "4e", 0.393, 0.1182, 0.3848], ["O", "4e", 0.4126, 0.1209, 0.0482], ["O", "4e", 0.4159, 0.7204, 0.8051], ["N", "4e", 0.0234, 0.2018, 0.0777], ["N", "4e", 0.0233, 0.2402, 0.8488], ["N", "4e", 0.287, 0.0748, 0.4334], ["N", "4e", 0.4395, 0.2345, 0.1057], ["Cl", "4e", 0.2862, 0.055, 0.6947]], "relaxed_in": "r²SCAN+rVV10", "starting_structure": "a measured one from the Crystallography Open Database"}, "ground_state": {"method": "r²SCAN+rVV10", "program": "dft", "energy_above_hull_meV_per_atom": 629, "magnetic_order": "none"}, "notes_on_the_results": {"notes": ["Every transition is moved up by 1.14 eV, which makes the least direct gap 3.26 eV, as in HSE06. That is also its band gap.", "The transition across r²SCAN+rVV10's least direct gap, at the zone-boundary point k = (0.5, 0, 0), is forbidden or nearly so: its Kane energy 2|p|²/m is under 0.01 eV. The first transition at that point whose mean Kane energy is 1 eV or more lies 2.31 eV higher.", "The polarisations' onsets lie close together: their spread, from where one reaches 1 per μm to where all do, is 0.04 eV.", "Up to 10 eV, the mean ε₂, smoothed by 0.1 eV, has peaks of 0.32 at 3.6 eV, 3.1 at 5.7 eV, 3.3 at 6.4 eV and 2.0 at 8.7 eV.", "The remaining notes are on the crystal's structure and ground state.", "Its volume ends 6% smaller than in the measured structure from which it began. The calculation leaves out thermal and zero-point expansion."]}, "run_times": {"this_property": ["HSE06 single point with band energies (68 atoms, 20 k-points, bands at 6 k-points): 48 s on 32 vCPUs (Intel Xeon).", "r²SCAN+rVV10 single point with independent-particle optics (68 atoms, 24 k-points, 304 bands, k·p interpolation between the k-points): 64 s on 16 vCPUs (Intel Xeon).", "r²SCAN+rVV10 single point with independent-particle optics (68 atoms, 24 k-points, 1 k-point for the optics, 89 empty bands): 44 s on 16 vCPUs (Intel Xeon).", "Together these used 54 vCPU-minutes."]}}